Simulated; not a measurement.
{"formula": "Na3Ca2UTe6", "space_group": "C2/m", "property": "effective masses", "method": {"name": "r²SCAN+rVV10 without spin–orbit coupling or phonons, as the bare bands' conductivity masses, averaged over each edge's carriers at 300 K", "program": "The DFT code and BoltzTraP2 26.3.1"}, "notes": ["A carrier's mass is the harmonic mean over directions.", "The distance to the next band is the least at one k-point, among the states within 0.1 eV of the edge.", "The moments are held in their order, which a real crystal may have lost at 300 K. Another order, even of nearly the same energy, can halve or double a heavy mass.", "In reality an actinide's 5f bands are much changed by spin–orbit coupling and by correlation, which are left out, so the figures for any edge that is made of them are only a rough guide.", "The remaining notes are on the crystal's structure and ground state.", "A partly filled 5f shell has several states in r²SCAN, and a calculation can end in one that is up to 0.1 eV per atom above the lowest, with another gap and another ranking of the magnetic orders.", "The ground state's moments on uranium are the spins alone, without the orbital moments that spin–orbit coupling brings. The real moments on uranium, and their order, may be quite different, or they may vanish.", "With moments on an open 5f shell, the gap in r²SCAN+rVV10 was typically one to two thirds of HSE06's in our tests, both without spin–orbit coupling, which may narrow them.", "r²SCAN+rVV10 can choose the wrong magnetic order, or give one to a crystal that really has none."], "caution": "Some of these results are doubtful; see the notes after them.", "values": {"electron_mass_mₑ": 4.3, "electron_masses_by_direction_mₑ": {"at 3° from a": 3.0, "along b": 4.0, "at 3° from the normal to the ab plane": 8.9}, "electron_density_of_states_mass_mₑ": 7.7, "effective_density_of_conduction_states_at_300_K_per_cm3": 5.4e+20, "distance_to_the_next_conduction_band_of_its_spin_eV": 0.01, "hole_mass_mₑ": 2.8, "hole_masses_by_direction_mₑ": {"at 13° from [101]": 2.2, "at 14° from [10−1]": 3.2, "along b": 3.4}, "hole_density_of_states_mass_mₑ": 5.9, "effective_density_of_valence_states_at_300_K_per_cm3": 3.6e+20, "distance_to_the_next_valence_band_of_its_spin_eV": 0.0}, "structure": {"cell": {"a": 7.718, "b": 13.366, "c": 7.805, "beta": 109.29}, "sites": [["Na", "2a", 0, 0, 0], ["Na", "4g", 0, 0.3302, 0], ["Ca", "4h", 0, 0.1665, 0.5], ["U", "2d", 0, 0.5, 0.5], ["Te", "4i", 0.2615, 0, 0.7353], ["Te", "8j", 0.238, 0.3408, 0.7372]], "relaxed_in": "r²SCAN+rVV10", "starting_structure": "a calculated one from the Alexandria database"}, "ground_state": {"method": "r²SCAN+rVV10", "program": "dft", "energy_above_hull_meV_per_atom": 0, "magnetic_order": "antiferromagnetic"}, "notes_on_the_results": {"notes": ["The magnetic cell is twice as large as the crystal's primitive cell. That folds the bands, so the next band can be the same one, brought from another wavevector."], "on_the_method": {"known_error": "We have no test on magnets or on bands as narrow as its electrons', whose masses depend strongly on the functional, and whose real carriers often hop as small polarons."}}, "run_times": {"this_property": ["r²SCAN+rVV10 single point with band energies, 7 runs (24 atoms, 75 k-points, spin-polarised): from 31 s (bands at 24 k-points) to 7.0 min (bands at 320 k-points) on 16 vCPUs, summing to 16 min.", "BoltzTraP2, band interpolation and Boltzmann transport (24 atoms, 24 bands, 449 irreducible k-points): 19 s on 4 vCPUs (AMD EPYC).", "Together these used 4.2 vCPU-hours."]}}